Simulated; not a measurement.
{"step": "O–H → H on another O, sought towards the channel's middle, in a cell of charge +1", "site": "one of the stack's own O atoms", "place": "5.6 Å into the amorphous SiO₂ from interface 1, amorphous InGaZnO₄ under amorphous SiO₂", "stack": "amorphous SiO₂ on amorphous InGaZnO₄", "series": ["a proton's hop in amorphous SiO₂, towards the channel's middle, in a stack of amorphous SiO₂ on amorphous InGaZnO₄, by its depth at interface 1, amorphous InGaZnO₄ under amorphous SiO₂"], "model": "The clean cell has 245 atoms and is 11.0 × 11.0 Å in the plane. It repeats 14 Å of amorphous InGaZnO₄ and 12 Å of amorphous SiO₂, with no vacuum. The periodic stack has 14 Å of amorphous InGaZnO₄ and 12 Å of amorphous SiO₂, with two abrupt interfaces and no hydrogen. Both glasses were melted and quenched together, with walls to keep their cations from mixing, on the learned potential NEP89, and then annealed on the learned potential PET-MAD, while a restraint kept the layers from polarising along the normal. This one was chosen from 8 that r²SCAN relaxed, by their energies, gaps, built-in fields and odd coordinations. r²SCAN aged it by keeping whichever of 644 local disturbances lowered it, and relaxed its atoms and its period at a fixed area. The disorder of so small a cell leaves a built-in field of about 0.6 V/nm in the amorphous SiO₂, in r²SCAN. It is one model of many possible local structures.", "method": "Plane-wave PAW DFT in our DFT code, with waves that fade out about a cutoff of 510 eV and end at 561, the one k-point (¼, ¼, ¼) and 0.01 eV of Gaussian smearing. A model of springs sketched routes for this step, with its possible partners and the sides from which they meet. A learned potential followed those, and proposed 4 routes. The meta-GGA r²SCAN took a single point at each one's top, and relaxed the ends of each, with all atoms free in a fixed lattice. It ran a climbing-image nudged elastic band of five inner images on 1 of them. The screened hybrid HSE06 then relaxed that route's ends and band again. The values in the double range-separated hybrid HISS are single points on HSE06's structures. A charge's periodic images are removed by this study's own solution of Komsa and Pasquarello's model for layered dielectrics. A band edge is the bulk's in the same functional, lined up by the potential in its layer. Every functional's start, top and end were solved with a search for lower electronic states. This is one step at one site of one model, and another mechanism can be lower. The energies have no vibrations, tunnelling or temperature.", "known_errors": "Against 10 measured activation energies of H₂'s reaction with dangling bonds and of the H's loss, with zero-point terms, HSE06 was 0.35 eV off on average (16% of their size). That missed our marks, but beat predicting no change between like cases. The others' mean misses were: HISS 0.36 eV (17%), r²SCAN 0.39 eV (18%). At the Si and Ge of a channel, its barriers counted from H₂ in the gas were on average 0.33 eV too low (21%), and its energies to free an H atom 0.48 eV too high (18%). Some of the measured barriers count from H₂ dissolved in the oxide, which could move that first error by 0.1 eV (6%) either way. Those are all in Si, SiGe, SiC or SiO₂, and no other material's, passivant's or step's energy was checked. In 162 cases drawn at random, a wider search from another seed found a top over 0.1 eV lower in r²SCAN for 11, by up to 1.05 eV (65% of its barrier). In 124 cases, VASP's r²SCAN barrier on the same structures differed by 0.01 eV on average (0.9%).", "notes": ["In r²SCAN another route's end, with the products placed otherwise, lies 0.14 eV under this one's, so the barrier from there is that much higher."], "conventions": "The reaction energy is the end's less the start's. Each is this route's own local minimum, with the reactants or the products side by side, and their lowest form can lie well under it. Atoms keep their numbers in the clean stack, but for added ones and the site's own H, which follow those, and z runs across the layers. Each near atom is given in one periodic image, so a bond may cross the cell's edge. An IAO charge is an atom's charge in our DFT code's intrinsic atomic orbitals. This thin cell's gap is wider than the bulk's, so it can hold a carrier on atoms that it would leave in a thick layer.", "bonds_in_HSE06": {"broken": ["O238–H246"], "formed": ["O101–H246"]}, "barrier_eV": {"HSE06": 0.38, "HISS": 0.48, "r²SCAN": 0.35}, "reverse_barrier_eV": {"HSE06": 0.62, "HISS": 0.73, "r²SCAN": 0.59}, "reaction_energy_eV": {"HSE06": -0.24, "HISS": -0.25, "r²SCAN": -0.24}, "agreement_of_the_functionals": {"spread_of_the_barrier": "0.13 eV, or 34% of HSE06's barrier", "all_give_the_reaction_energy_one_sign": true}, "paths": {"HSE06": {"distance_along_it_angstrom": [0.0, 1.02, 2.11, 3.45, 4.28, 5.33, 6.14], "uncorrected_energy_eV": [0.0, 0.09, 0.21, 0.39, -0.07, -0.2, -0.23], "lengths_angstrom": {"O101–H246": [4.11, 3.58, 2.46, 1.27, 0.98, 0.99, 1.0], "O238–H246": [0.97, 0.97, 0.97, 1.22, 2.1, 2.73, 2.83]}}, "r²SCAN": {"distance_along_it_angstrom": [0.0, 1.21, 2.33, 3.49, 4.26, 5.27, 6.07], "uncorrected_energy_eV": [0.0, 0.09, 0.2, 0.37, -0.07, -0.21, -0.23], "lengths_angstrom": {"O101–H246": [4.15, 3.42, 2.28, 1.28, 0.98, 0.99, 1.0], "O238–H246": [0.97, 0.97, 0.98, 1.22, 2.07, 2.69, 2.85]}}}, "hydrogen's_vibrations_in_r²SCAN": {"moving_atoms_with_all_others_held": ["H246"], "harmonic_modes_per_cm": {"start": [349, 1131, 3590], "top": ["720i", 1273, 1549], "end": [650, 1280, 3023]}, "zero_point_energy_to_add_eV": {"barrier": {"H": -0.139, "D": -0.099}, "reverse_barrier": {"H": -0.132, "D": -0.093}, "reaction_energy": {"H": -0.007, "D": -0.005}}}, "rates": {"about": "Estimates as (kT/h) exp(−barrier/kT), with any zero-point term above, and with no entropy or tunnelling. They are for atoms that already lie as at that end, so the supply of a reactant isn't in them. A barrier under 0.15 eV has none, nor has a path with no top between its ends, or an end that is held or that lies over a dip. The isotope ratio is from the harmonic partition functions of the modes above. An error of 0.1 eV is a factor of 18 at 125 °C, and of 6 at 400 °C.", "forward at 125 °C": {"log10_per_second": {"HSE06": 9.9, "HISS": 8.6, "r²SCAN": 10.2}, "spread_in_decades": 1.6, "rate_over_that_with_D_for_every_moving_H": 4.0}, "forward at 400 °C": {"log10_per_second": {"HSE06": 11.3, "HISS": 10.6, "r²SCAN": 11.6}, "spread_in_decades": 1.0, "rate_over_that_with_D_for_every_moving_H": 2.5}, "reverse at 125 °C": {"log10_per_second": {"HSE06": 6.7, "HISS": 5.3, "r²SCAN": 7.1}, "spread_in_decades": 1.8, "rate_over_that_with_D_for_every_moving_H": 3.4}, "reverse at 400 °C": {"log10_per_second": {"HSE06": 9.5, "HISS": 8.7, "r²SCAN": 9.7}, "spread_in_decades": 1.0, "rate_over_that_with_D_for_every_moving_H": 2.2}}, "electrons_in_HSE06": {"gap of amorphous InGaZnO₄, eV": 2.62, "start": {"iao_charges": {"H246": 0.46, "O101": -0.92, "O238": -0.75}}, "top": {"iao_charges": {"H246": 0.4, "O101": -0.82, "O238": -0.81}}, "end": {"iao_charges": {"H246": 0.42, "O101": -0.74, "O238": -0.92}}}, "ends_in_HSE06": {"start": [{"atom": "H246", "bonds_angstrom": {"O238": 0.968}}, {"atom": "O101", "bonds_angstrom": {"Si144": 1.611, "Si162": 1.62}, "bond_angles_degrees": [138.2]}, {"atom": "O238", "bonds_angstrom": {"H246": 0.968, "Si142": 1.725, "Si171": 1.818}, "bond_angles_degrees": [108.2, 114.2, 137.5]}], "end": [{"atom": "H246", "bonds_angstrom": {"O101": 0.996}}, {"atom": "O101", "bonds_angstrom": {"H246": 0.996, "Si144": 1.72, "Si162": 1.794}, "bond_angles_degrees": [111.0, 115.9, 132.9]}, {"atom": "O238", "bonds_angstrom": {"Si142": 1.6, "Si171": 1.628}, "bond_angles_degrees": [140.6]}]}, "near_atoms_in_HSE06_angstrom": {"start": {"H246": [1.26, -1.96, 0.96], "O238": [0.34, -1.72, 0.82], "O101": [-0.63, 1.34, -0.59], "O190": [-0.69, -0.99, -1.47], "Si142": [-0.41, -0.95, 2.17], "Si162": [-1.51, 0.39, -1.56], "Si171": [-0.16, -2.31, -0.83], "O139": [0.15, 0.54, 2.29], "Si144": [0.21, 2.71, -0.69], "O84": [-1.95, -0.91, 1.81], "O112": [-2.99, 0.18, -0.93], "O200": [1.59, 2.58, -1.51], "O107": [1.26, 0.5, -3.04], "O191": [0.69, 3.28, 0.76], "O86": [1.26, -3.01, -1.13], "O182": [-1.31, -3.37, -0.59], "O135": [-1.67, 0.87, -3.08], "O110": [-0.06, -1.87, 3.41], "O137": [-0.82, 3.68, -1.46], "Si145": [-0.07, 1.61, 3.51], "O80": [-2.49, 3.32, 1.03], "O186": [2.47, -1.81, 3.92]}, "top, those over 0.1 Å from the start": {"H246": [0.0, 0.0, 0.0], "O238": [0.12, -1.11, 0.49], "O101": [-0.41, 1.05, -0.58], "O190": [-0.88, -1.11, -1.76], "Si142": [-0.4, -0.83, 2.07], "Si162": [-1.54, 0.34, -1.68], "Si171": [-0.24, -2.22, -0.8], "O139": [0.12, 0.67, 2.3], "Si144": [0.33, 2.57, -0.66], "O84": [-1.99, -0.8, 1.97], "O112": [-2.96, 0.29, -0.93], "O200": [1.73, 2.44, -1.45], "O86": [1.15, -3.0, -1.07], "O182": [-1.35, -3.32, -0.48], "O135": [-1.65, 1.04, -3.1], "O110": [0.09, -1.87, 3.16], "O137": [-0.75, 3.4, -1.5], "O80": [-2.51, 3.24, 1.08]}, "end, those over 0.1 Å from the start": {"H246": [-0.44, 0.95, 0.43], "O238": [0.25, -1.76, 0.87], "O101": [-0.6, 1.3, -0.49], "Si142": [-0.43, -1.05, 2.13], "Si162": [-1.55, 0.25, -1.58], "Si171": [-0.13, -2.33, -0.61], "O139": [-0.05, 0.56, 2.12], "O84": [-2.02, -1.03, 1.97], "O110": [-0.02, -1.76, 3.5], "O137": [-0.9, 3.53, -1.56], "Si145": [-0.13, 1.59, 3.42], "O186": [2.52, -1.87, 4.0]}}, "run_times": ["r²SCAN relaxation in our DFT code (245 atoms): 102 s on 16 vCPUs (AMD EPYC).", "r²SCAN single point with a search for lower states in our DFT code, 4 runs (245 to 246 atoms): 126 to 316 s each on 16 vCPUs (AMD EPYC, Intel Xeon).", "sketches of the reaction's routes from a model of springs: 4 s on 2 vCPUs (AMD EPYC).", "searches for saddles and their ends with a learned potential, and not DFT (246 atoms): 29 s on one shared H100.", "r²SCAN single point in our DFT code, 4 runs (246 atoms): 31 to 44 s each on 16 vCPUs (AMD EPYC).", "r²SCAN relaxation of a reaction's end in our DFT code, 8 runs (246 atoms): 77 to 160 s each on 16 vCPUs (AMD EPYC, Intel Xeon).", "r²SCAN elastic band in our DFT code (246 atoms): 817 s on 16 vCPUs (AMD EPYC).", "HSE06 relaxation in our DFT code (245 atoms): 22 s on one H200.", "HSE06 single point with a search for lower states in our DFT code, 3 runs (245 to 246 atoms): 33 to 40 s each on one H200.", "HSE06 relaxation of a reaction's end in our DFT code, 2 runs (246 atoms): 15 to 22 s each on one H200.", "HSE06 elastic band in our DFT code (246 atoms): 87 s on one H200.", "HSE06 single point with a search for lower states in our DFT code (246 atoms): 37 s on one H100.", "HISS single point with a search for lower states in our DFT code (246 atoms): 66 s on one H100.", "HISS single point with a search for lower states in our DFT code, 3 runs (245 to 246 atoms): 50 to 61 s each on one H200.", "r²SCAN displacements of hydrogen in our DFT code, 3 runs (246 atoms): 135 to 153 s each on 16 vCPUs (AMD EPYC)."]}